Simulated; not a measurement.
{"formula": "C2H10O3S", "space_group": "P2_1/c", "property": "band gap", "method": {"name": "HSE06, without phonons or spin–orbit coupling, but for the values that name the coupling", "program": "dft", "known_error": "In our tests on crystals of molecules or rare-gas atoms, HSE06's gap was 2 to 4.6 eV narrower than our G₀W₀'s and 3.8 narrower than one measured band gap, though 0.3 above one edge of absorption."}, "notes": ["Coordinates of k are in the reciprocal axes of the conventional cell."], "structure": {"cell": {"a": 6.29, "b": 8.812, "c": 10.573, "beta": 106.02}, "sites": [["C", "4e", 0.0319, 0.2229, 0.4561], ["C", "4e", 0.2881, 0.6667, 0.9254], ["H", "4e", 0.0498, 0.6493, 0.1258], ["H", "4e", 0.1321, 0.1928, 0.924], ["H", "4e", 0.1298, 0.1567, 0.5391], ["H", "4e", 0.1552, 0.6157, 0.8482], ["H", "4e", 0.2177, 0.1249, 0.217], ["H", "4e", 0.2297, 0.0052, 0.7931], ["H", "4e", 0.3529, 0.1475, 0.7563], ["H", "4e", 0.3567, 0.586, 0.0042], ["H", "4e", 0.4187, 0.7102, 0.8857], ["H", "4e", 0.4707, 0.0827, 0.2612], ["O", "4e", 0.0563, 0.5801, 0.3763], ["O", "4e", 0.3176, 0.0399, 0.7353], ["O", "4e", 0.3621, 0.1591, 0.2713], ["S", "4e", 0.1782, 0.676, 0.4945]], "relaxed_in": "r²SCAN+rVV10", "starting_structure": "a measured one, of the deuterated compound, from the Crystallography Open Database"}, "values": {"band_gap_eV": 6.43, "gap_type": "indirect", "valence_top_at": "Γ", "conduction_bottom_at": "zone-boundary point k = (0.5, 0, 0)", "least_direct_gap_eV": 6.54, "least_direct_gap_at": "zone-boundary point k = (0.5, 0, 0)", "band_gap_with_spin_orbit_eV": 6.43}, "ground_state": {"method": "r²SCAN+rVV10", "program": "dft", "energy_above_hull_meV_per_atom": 97, "band_gap_eV": 5.24, "magnetic_order": "none"}, "notes_on_the_results": {"notes": ["Spin–orbit coupling doesn't change the gap in r²SCAN on this structure, and so is taken not to change HSE06's.", "The remaining notes are on the crystal's structure and ground state.", "Its volume ends 9% smaller than in the measured structure from which it began. The calculation leaves out thermal and zero-point expansion."]}, "run_times": {"this_property": ["HSE06 single point with band energies (64 atoms, 12 k-points, bands at 7 k-points): 29 s on 16 vCPUs (AMD EPYC).", "r²SCAN single point, 2 runs (64 atoms): 8 s (20 k-points) and 16 s (72 k-points) on 16 vCPUs (AMD EPYC).", "r²SCAN single point with band energies, 2 runs (64 atoms, 20 k-points): 12 s (bands at 21 k-points) and 21 s (bands at 69 k-points) on 16 vCPUs (AMD EPYC).", "r²SCAN+SOC single point with band energies (64 atoms, 20 k-points, with a search for the band edges over many further k-points): 26 s on 16 vCPUs (AMD EPYC).", "Together these used 30 vCPU-minutes.", "Of these, the runs added for a study of the band edges with spin–orbit coupling (methods run: r²SCAN, r²SCAN+SOC) used 22 vCPU-minutes.", "A calculation may also rest on runs that weren't added for it."]}}